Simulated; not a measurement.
{"formula": "C12H8FN3", "space_group": "P-1", "property": "spin–orbit splittings at the band edges", "method": {"name": "r²SCAN with spin–orbit coupling", "program": "dft", "known_error": "In our tests on 11 semiconductors with no atom heavier than tellurium, r²SCAN's split-off energies were typically 5% under the measured ones (in Carrier and Wei, arXiv:cond-mat/0403409), while its gaps are usually too narrow, and its spin splittings have had only one test against measurement (Sakano et al., arXiv:1205.3005)."}, "notes": ["The bands, and so the gap, were made self-consistent with spin–orbit coupling, with no atom moved.", "The crystal has an inversion, which with time reversal keeps every level twofold, so no band's spins are split.", "Coordinates of k are in the reciprocal axes of the conventional cell.", "The remaining notes are on the crystal's structure and ground state.", "In a crystal of molecules, the gap in r²SCAN+rVV10 was typically 35 to 45% narrower than by G₀W₀ in our tests."], "values": {"r²SCAN_gap_without_the_coupling_eV": 2.57, "r²SCAN_gap_with_the_coupling_eV": 2.57, "valence_top_at": "near k = (0.25, 0.08, 0.25)", "conduction_bottom_at": "zone-boundary point k = (0, 0, 0.5)", "valence_spin_splitting_meV": 0, "valence_spin_splitting_coefficient_α_eV_Å": 0, "conduction_spin_splitting_meV": 0, "conduction_spin_splitting_coefficient_α_eV_Å": 0}, "structure": {"cell": {"a": 6.677, "b": 6.936, "c": 11.072, "alpha": 79, "beta": 82.51, "gamma": 63.79}, "sites": [["C", "2i", 0.0234, 0.2056, 0.1298], ["C", "2i", 0.0248, 0.1979, 0.3813], ["C", "2i", 0.0801, 0.2164, 0.0041], ["C", "2i", 0.1447, 0.8293, 0.6689], ["C", "2i", 0.1486, 0.8258, 0.7931], ["C", "2i", 0.1948, 0.2276, 0.3086], ["C", "2i", 0.1947, 0.2325, 0.1808], ["C", "2i", 0.3209, 0.6661, 0.2441], ["C", "2i", 0.3833, 0.2753, 0.8746], ["C", "2i", 0.4001, 0.2895, 0.6703], ["C", "2i", 0.4084, 0.6756, 0.3485], ["C", "2i", 0.4272, 0.689, 0.1294], ["H", "2i", 0.0081, 0.2024, 0.9266], ["H", "2i", 0.0214, 0.193, 0.48], ["H", "2i", 0.1707, 0.6402, 0.2524], ["H", "2i", 0.2738, 0.8549, 0.607], ["H", "2i", 0.2802, 0.8451, 0.8301], ["H", "2i", 0.3251, 0.2458, 0.3475], ["H", "2i", 0.3336, 0.6575, 0.44], ["H", "2i", 0.3696, 0.6769, 0.0457], ["N", "2i", 0.2683, 0.2487, 0.9881], ["N", "2i", 0.2957, 0.2645, 0.776], ["N", "2i", 0.3434, 0.259, 0.0931], ["F", "2i", 0.3095, 0.2785, 0.5716]], "relaxed_in": "r²SCAN+rVV10", "starting_structure": "a measured one from the Crystallography Open Database"}, "ground_state": {"method": "r²SCAN+rVV10", "program": "dft", "energy_above_hull_meV_per_atom": 285, "magnetic_order": "none"}, "notes_on_the_results": {"notes": ["Without the coupling, neither edge is a threefold level that lies clear of the other bands, so no split-off energy is given."]}, "run_times": {"this_property": ["r²SCAN single point, 2 runs (48 atoms): 10 s (24 k-points) and 17 s (108 k-points) on 16 vCPUs (Intel Xeon).", "r²SCAN single point with band energies, 2 runs (48 atoms, 24 k-points): 12 s (bands at 22 k-points) and 19 s (bands at 88 k-points) on 16 vCPUs (Intel Xeon).", "r²SCAN+SOC single point with band energies (48 atoms, 24 k-points, with a search for the band edges over many further k-points): 33 s on 16 vCPUs (Intel Xeon).", "Together these used 24 vCPU-minutes."]}}